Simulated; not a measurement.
{"formula": "B", "space_group": "R-3m", "property": "Seebeck coefficient against doping and temperature", "of": {"carriers": "holes"}, "method": {"name": "Boltzmann equation at a constant relaxation time, on HSE06's bands with spin–orbit coupling, as our own script fitted them to its levels and r²SCAN's", "program": "The DFT code and BoltzTraP2 26.3.1", "known_error": "In our only tests with gaps over 1 eV in r²SCAN, on three oxides and TiCoSb, whose gaps reach 2.2 eV, it fell short of all 14 measured coefficients, typically by a third."}, "notes": ["BoltzTraP2 interpolated the bands from 495 k-points that symmetry leaves distinct, and misses further points near the edges by about 1 meV.", "Each mass is that of one parabolic band with as many holes and the same conductivity or Seebeck coefficient.", "The values without an axis are for grains of all orientations side by side.", "While one sign of carrier conducts, the coefficient depends on how the relaxation time changes with energy, and not on its length. The second set of values has scattering in proportion to the density of states, which in doped crystals missed measurements by more, nearly always falling short, and sometimes had the wrong sign.", "Doping only moves the Fermi level in the static crystal's bands, which is crude at 10²¹ per cm³. Phonon drag and polarons are left out, and whether the crystal can be so doped or so heated isn't calculated.", "The remaining notes are on the crystal's structure and ground state.", "The gap in r²SCAN is typically 20 to 30% too narrow, by our tests."], "caution": "Some of these results are doubtful; see the notes after them.", "structure": {"cell": {"a": 4.899, "c": 12.514}, "sites": [["B", "18h", 0.1185, 0.8815, 0.3914], ["B", "18h", 0.1371, 0.8629, 0.1424]], "relaxed_in": "r²SCAN", "starting_structure": "a measured one from the Crystallography Open Database"}, "values": {"net_doping_per_cm3": [1e+18, 1e+19, 1e+20, 1e+21], "seebeck_coefficient_microvolt_per_K": {"300 K": [386, 198, 63, null], "600 K": [480, 285, 119, null], "900 K": [539, 343, 166, null]}, "seebeck_coefficient_with_scattering_by_density_of_states_microvolt_per_K": {"300 K": [333, 153, 36, null], "600 K": [425, 232, 73, null], "900 K": [479, 283, 110, null]}, "seebeck_coefficient_by_axis_microvolt_per_K": {"a": {"300 K": [386, 198, 63, null], "600 K": [481, 286, 120, null], "900 K": [540, 344, 167, null]}, "c": {"300 K": [379, 190, 53, null], "600 K": [464, 269, 95, null], "900 K": [511, 315, 131, null]}}, "conductivity_over_relaxation_time_1e18_per_ohm_m_s": {"300 K": [0.099, 0.99, 9.5, null], "600 K": [0.097, 0.96, 9.3, null], "900 K": [0.094, 0.94, 9.1, null]}, "conductivity_over_relaxation_time_by_axis_1e18_per_ohm_m_s": {"a": {"300 K": [0.14, 1.4, 14, null], "600 K": [0.14, 1.4, 13, null], "900 K": [0.14, 1.4, 13, null]}, "c": {"300 K": [0.013, 0.13, 1.1, null], "600 K": [0.012, 0.11, 0.97, null], "900 K": [0.01, 0.1, 0.86, null]}}, "fermi_level_below_the_valence_band_top_eV": {"300 K": [-0.05, 0.02, 0.17, null], "600 K": [-0.16, -0.03, 0.16, null], "900 K": [-0.29, -0.1, 0.13, null]}, "conductivity_mass_in_electron_masses": {"300 K": [0.28, 0.29, 0.3, null], "600 K": [0.29, 0.29, 0.3, null], "900 K": [0.3, 0.3, 0.31, null]}, "seebeck_mass_in_electron_masses": {"300 K": [0.43, 0.44, 0.46, null], "600 K": [0.45, 0.45, 0.48, null], "900 K": [0.48, 0.48, 0.51, null]}, "highest_power_factor_over_relaxation_time_1e10_W_per_m_K2_s": {"300 K": 4.6, "600 K": 15, "900 K": 30}, "doping_at_that_power_factor_per_cm3": {"300 K": 5e+20, "600 K": 5e+20, "900 K": 4e+20}, "seebeck_coefficient_at_that_power_factor_microvolt_per_K": {"300 K": 32, "600 K": 61, "900 K": 92}, "with_a_coefficient_of_at_least_100_microvolt_per_K": {"highest_power_factor_over_relaxation_time_1e10_W_per_m_K2_s": {"300 K": 4.4, "600 K": 13, "900 K": 29}, "doping_at_that_power_factor_per_cm3": {"300 K": 3e+19, "600 K": 1e+20, "900 K": 3e+20}, "seebeck_coefficient_at_that_power_factor_microvolt_per_K": {"300 K": 121, "600 K": 103, "900 K": 102}}, "gap_of_these_bands_eV": 2.1}, "ground_state": {"method": "r²SCAN", "program": "dft", "energy_above_hull_meV_per_atom": 0, "magnetic_order": "none"}, "notes_on_the_results": {"notes": ["The bands are r²SCAN's, corrected by a fit to HSE06's own levels at 61 k-points. Near the edges the fit misses a point that is left out of it by about 4 meV, on average.", "The bands have a gap of 2.10 eV, against a gap of 1.60 eV in r²SCAN with spin–orbit coupling.", "Within 0.3 eV of their top, the valence bands have maxima at the zone-boundary point k = (0, 0, 1.5) (one valley). Here k is in the reciprocal axes of the conventional cell. Valleys with a barrier of under 15 meV between them count as one.", "A null Seebeck coefficient at one doping is where the Fermi level would lie over 0.5 eV beyond the gap, which wasn't calculated.", "The highest power factor is sought among the dopings of 10¹⁷ to 10²¹ per cm³ that give the coefficient the carriers' own sign, and leave the Fermi level within 0.5 eV of the gap. At 300, 600 and 900 K its coefficient is under 100 μV/K in size, so the carriers' own conduction of heat would leave a poor thermoelectric.", "The remaining notes are on the crystal's structure and ground state.", "Learned potentials relaxed some other structures of this formula and put them higher, and DFT didn't calculate them, so one may still be lower."]}, "run_times": {"this_property": ["r²SCAN+SOC single point with band energies, 5 runs (12 atoms, 5×5×5 k-mesh): from 5 s (bands at 23 k-points) to 24 s (bands at 259 k-points) on 16 vCPUs (AMD EPYC), summing to 68 s.", "r²SCAN+SOC single point with band energies (12 atoms, 5×5×5 k-mesh, bands at 13 k-points): 12 s on 4 vCPUs (Intel Xeon).", "Gaussian-process model of a hybrid's correction to the bands, 3 runs: 1 s each on 4 vCPUs (AMD EPYC), summing to 3 s.", "HSE06+SOC single point with band energies, 2 runs (12 atoms, 4×4×4 k-mesh, light settings): 2.4 min (bands at 20 k-points) and 9.4 min (bands at 28 k-points) on 16 vCPUs (AMD EPYC).", "BoltzTraP2, band interpolation and Boltzmann transport (12 atoms, 5 bands, 495 irreducible k-points): 25 s on 4 vCPUs (AMD EPYC).", "BoltzTraP2, band interpolation and search for valleys (12 atoms, 5 bands, 495 irreducible k-points): 21 s on 4 vCPUs (AMD EPYC).", "Together these used 3.5 vCPU-hours."]}}